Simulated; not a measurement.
{"formula": "La3Rh6Sb2", "space_group": "Im-3m", "property": "orbital make-up of the electronic states", "method": {"name": "r²SCAN, with Löwdin's projections of the states", "program": "our DFT code", "known_error": "In our tests on 61 crystals, our DFT code and VASP agreed within 0.05 eV on a centre and 1 point on a share nine times in ten, but another choice of orbitals often changes a share by 10 to 60% of itself, and typically moves a centre by 0.1 eV, or by 0.3 for an early metal's d and 0.7 for a metal's p."}, "notes": ["Our DFT code projects the states on free atoms' orbitals, made orthogonal by Löwdin's method, and our own script averages over energy, so counts and shares are approximate.", "A shell's centre is the mean energy of the middle 80% of its filled states, over all its element's atoms, and its marks are the means around their 10% and 90% points. Its count includes its share of the bonds, so a formally empty shell has one too.", "Energies are from the Fermi level, and states are counted down to −12 eV, or −17 for La 5d, Sb 5s and Sb 5p. A shell may have gaps between its marks, so its centre is a mean and needn't be a level. Weight in a distant band can pull a mark far out, and the centre too.", "Densities of states are of both spins, and are converged to about 5%, except beside narrow peaks and in dips. Those at the Fermi level are averaged over about 0.1 eV, so beside a steep edge they take in its tail.", "The rest of the states lies in shells that aren't named, such as most elements' outer s, or in no orbital, as between the atoms. Most metals' empty p shells aren't projected on, so their neighbours' counts and shares take in part of that weight.", "The d shell of La is wide enough to take in part of the neighbours' states, so its weight in the filled states and at the Fermi level can be too high.", "The f shell of La is empty in the free atom, so its count is mixed in from other states, and its weight in the filled states and at the Fermi level depends much on the projection.", "These states are calculated without spin–orbit coupling, which would split Sb 5p.", "The remaining notes are on the crystal's structure and ground state.", "r²SCAN can give a metal moments that are too large, or that the real one lacks, and can choose the wrong order."], "caution": "The crystal's structure or ground state is in some doubt; see the notes after the results.", "values": {"filled_shells": {"La 5d": {"electrons_per_atom": 2.3, "centre_eV": -2.17, "lower_mark_eV": -5.9, "upper_mark_eV": -0.4}, "La 4f": {"electrons_per_atom": 0.2, "centre_eV": -1.5, "lower_mark_eV": -3.8, "upper_mark_eV": -0.1}, "Rh 4d": {"electrons_per_atom": 8.3, "centre_eV": -2.18, "lower_mark_eV": -4.1, "upper_mark_eV": -0.6}, "Sb 5s": {"electrons_per_atom": 1.5, "centre_eV": -9.84, "lower_mark_eV": -10.2, "upper_mark_eV": -5.2}, "Sb 5p": {"electrons_per_atom": 3.3, "centre_eV": -3.5, "lower_mark_eV": -5.1, "upper_mark_eV": -0.5}}, "states_at_the_fermi_level_per_eV_per_atom": null, "mean_states_per_eV_per_atom_in_ranges_from_the_fermi_level": {"−1.5 to 0 eV": 1.46, "−0.3 to 0 eV": 1.19, "0 to 0.3 eV": 0.14, "0 to 1.5 eV": 0.57}, "shares_at_the_fermi_level_percent": {"Rh 4d": 62, "Sb 5p": 15, "La 5d": 12, "La 4f": 4, "the rest": 6}, "states_at_the_fermi_level_per_eV_per_atom_of_its_element": null}, "structure": {"cell": {"a": 9.618}, "sites": [["La", "12e", 0.2901, 0, 0], ["Rh", "24h", 0, 0.3501, 0.3501], ["Sb", "8c", 0.25, 0.25, 0.25]], "relaxed_in": "r²SCAN", "starting_structure": "a calculated one from the Alexandria database"}, "ground_state": {"method": "r²SCAN", "program": "our DFT code", "energy_above_hull_meV_per_atom": 24, "magnetic_order": "ferromagnetic", "kind_of_order_is_decided_in_this_method": false}, "notes_on_the_results": {"notes": ["No value is given for the states at the Fermi level, since the states vary too steeply with energy there for an average to describe them.", "Within 1.5 eV of the Fermi level the density of states, per eV and atom and averaged over about 0.1 eV, is highest (1.99) at −1.35 eV. It stays above half of that from −2.43 to −0.58 eV, which reaches beyond those 1.5 eV. Within 1.5 eV of the Fermi level it is lowest (0.071) at +0.25 eV.", "The remaining notes are on the crystal's structure and ground state.", "The magnetic order is undecided, since a rougher run with opposed spins, which are slight within the atomic spheres, ended near or below parallel spins and wasn't followed up."]}, "run_times": {"this_property": ["Our DFT code, r²SCAN single point with density of states (22 atoms, 5×5×5 k-mesh, 10×10×10 k-mesh for the density of states, spin-polarised): 2.7 min on 16 vCPUs (Intel Xeon)."]}}